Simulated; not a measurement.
{"formula": "BiTaO4", "space_group": "I4_1/a", "property": "refractive index and optical absorption", "method": {"name": "r²SCAN by independent particles, moved to HSE06's gap, without excitons, local fields, phonons or spin–orbit coupling", "program": "dft", "known_error": "In our tests on 54 crystals with direct gaps over 1.2 eV, it missed the refractive index measured below the gap by 3% on average, while Abbe numbers were about a quarter too high, and absorption near the edge was often only half the measured."}, "notes": ["If p, d or f levels of Bi form a band edge, spin–orbit coupling mixes them, which can shrink the spread between polarisations.", "The onsets share the error of HSE06's gap. In our tests on 35 oxides of early transition metals to which it gave over 4 eV, HSE06's gap was always wider than the measured one, mostly an edge of absorption, by 1.0 eV on average.", "Coordinates of k are in the reciprocal axes of the conventional cell.", "The remaining notes are on the crystal's structure and ground state.", "With spin–orbit coupling a gap in r²SCAN is usually too narrow, so it needn't be nearer the real one than the gap without."], "caution": "Some of these results are doubtful; see the notes after them.", "values": {"refractive_index_at_long_wavelengths": 2.27, "electronic_permittivity": 5.17, "refractive_index_at_589_nm": 2.34, "refractive_index_at_589_nm_by_polarisation": {"across c": 2.37, "along c": 2.28}, "birefringence_at_long_wavelengths": 0.08, "birefringence_at_589_nm": 0.094, "abbe_number": 26, "onset_of_direct_absorption_at_1_per_μm_eV": 4.8, "onset_above_band_gap_eV": 0.2, "onset_of_direct_absorption_at_10_per_μm_eV": 4.82, "direct_absorption_at_589_nm_per_μm": 0, "efficiency_of_an_ideal_solar_cell_0.5_μm_thick_by_direct_absorption_percent": 0.0}, "structure": {"origin_choice": 2, "cell": {"a": 5.324, "c": 11.322}, "sites": [["Bi", "4a", 0, 0.25, 0.125], ["Ta", "4b", 0, 0.25, 0.625], ["O", "16f", 0.1718, 0.0073, 0.7137]], "relaxed_in": "r²SCAN", "starting_structure": "a calculated one from the Alexandria database"}, "ground_state": {"method": "r²SCAN", "program": "dft", "energy_above_hull_meV_per_atom": 66, "magnetic_order": "none"}, "notes_on_the_results": {"notes": ["Every transition is moved up by 0.80 eV, which makes the least direct gap 4.80 eV, as in HSE06. The band gap in HSE06 is 4.60 eV, and without phonons nothing is absorbed between the two.", "The transition across r²SCAN's least direct gap, at a point near k = (0.49, 0.22, 0), is allowed: its Kane energy 2|p|²/m is 2.25 eV, as a mean over polarisations (3.4 across c and 0.00 along c).", "Some polarisation reaches 1 per μm at 4.80 eV, and at 5.10 eV all of them do, a spread of 0.30 eV. By axis, it is first reached at 4.80 eV across c and 5.10 eV along c.", "Up to 12 eV, the mean ε₂, smoothed, has peaks of 3.7 at 5.0 eV, 8.3 at 7.1 eV and 7.7 at 8.9 eV.", "Spin–orbit coupling, which is left out, narrows the least direct gap by 0.65 eV, and may move the onsets by as much.", "The remaining notes are on the crystal's structure and ground state.", "The crystal lies 66 meV per atom above another structure of this formula, a measured one (COD 1532721) in space group Pnna.", "Without spin–orbit coupling, a wide gap in r²SCAN of an oxide of Bi is typically within about 10% of the measured edge of absorption."]}, "run_times": {"this_property": ["HSE06 single point with band energies (12 atoms, 32 k-points, bands at 7 k-points): 16 s on 16 vCPUs (AMD EPYC).", "r²SCAN single point with independent-particle optics, 2 runs (12 atoms, 128 k-points): 13 s (1 k-point for the optics, 31 empty bands) and 2.3 min (46 empty bands) on 4 vCPUs (AMD EPYC).", "Together these used 14 vCPU-minutes."]}}